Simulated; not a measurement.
{"formula": "LiCd2CrF8", "space_group": "Cmmm", "property": "magnetocrystalline anisotropy and orbital moments", "method": {"name": "r²SCAN with spin–orbit coupling, in the projected form, by second variation", "program": "dft", "known_error": "On insulators with first-row d³ or high-spin d⁵ ions in our tests, it missed the measured anisotropy by up to 0.35 meV per magnetic atom. On eight of those in the DFT code, second variation missed by up to 0.13 meV, which was half of that crystal's measured value, and gave the wrong sign for one with a tiny anisotropy. r²SCAN has no unique form for spins that can tilt. On 60 random magnets with small cells, in the DFT code but with older PAW data and coarser k-meshes, the spin–orbit part in its multicollinear form, which we trust less, differed from the projected form's by a median of 21%, and had the other sign for 6. In the projected form, second variation came within 10% of self-consistent runs for 56 of the 58 of those that had both."}, "notes": ["These values belong to the calculated collinear order, which may well not be the real one, and another order would have others.", "The anisotropy is for 0 K, and includes the dipolar energy. We haven't tested the orbital moments against measurements.", "The remaining notes are on the crystal's structure and ground state.", "In our tests on five chlorides and bromides, the gap in r²SCAN with a U was up to 1.5 eV too narrow. We have tested no fluoride, whose gap may be several eV too narrow.", "r²SCAN+U can choose the wrong magnetic order, or give one to a crystal that really has none."], "caution": "Some of these results are doubtful; see the notes after them.", "values": {"anisotropy_constant_MJ_per_m3": 0.016, "anisotropy_energy_meV_per_magnetic_atom": 0.015, "easy_axis": "b", "hard_axis": "c", "direction_is_clear_of_the_known_error": false, "spin_magnetisation_T": 0.22, "orbital_moments_μB": {"spins along b": {"Cr": -0.027}, "spins along a": {"Cr": -0.026}}}, "structure": {"cell": {"a": 6.697, "b": 6.961, "c": 6.739}, "sites": [["Li", "2a", 0, 0, 0], ["Cd", "4l", 0, 0.5, 0.2426], ["Cr", "2d", 0, 0, 0.5], ["F", "4g", 0.2822, 0, 0], ["F", "4h", 0.2861, 0, 0.5], ["F", "8n", 0, 0.1824, 0.2866]], "relaxed_in": "r²SCAN+U (U = 1 eV on Cr)", "starting_structure": "a calculated one from the Alexandria database"}, "ground_state": {"method": "r²SCAN+U", "program": "dft", "energy_above_hull_meV_per_atom": 48, "magnetic_order": "ferromagnetic", "kind_of_order_is_decided_in_this_method": false}, "notes_on_the_results": {"notes": ["Spin–orbit coupling is added to the collinear state by second variation. In r²SCAN the spin moments within atomic spheres are Cr 2.41 μB. This calculation leaves out the U, so its moments and gap differ from the ground state's. Without spin–orbit coupling, and on a rough k-mesh, the gap is about 3.2 eV.", "The easiest direction comes out as b. Spins along a cost 0.0153 meV per magnetic atom more, and along c, the hardest, 0.0497. The barrier between the first two is K = 0.0156 MJ/m³. K is less than semilocal functionals usually miss by in an insulator, so which direction is easier isn't settled.", "In meV per magnetic atom, the energy along a less that along b is made of +0.0159 from spin–orbit coupling in second variation and −0.0005 from the dipolar fields between the atoms (without a sample's shape). Half the change in each element's spin–orbit energy is Li +0.0000, Cd −0.0052, Cr +0.0230, F −0.0018. That splits what two elements cause together equally between them, and would add up to the first part if second order were exact.", "Orbital moments are means over a site's atoms, projected on orthogonalised (Löwdin) atomic orbitals, in second variation, and positive where parallel to the atom's spin.", "The anisotropy field 2|K|/M would be 0.177 T and the hardness 0.63, but no field, magnetic hardness or energy product is given as a value, since K's sign isn't settled.", "The dipolar part is summed over the spin density of the run without spin–orbit coupling. It leaves out each atom's field on itself, taking an atom to be all the points that lie nearest to it. With touching spheres as the atoms, it would be +0.0025 meV per magnetic atom, in place of −0.0005.", "In its projected form, r²SCAN sees the spin density only along the direction that is being tested, so a tilt of the spins away from that direction has no exchange field.", "The finest k-mesh has 512 points, with a smearing of 0.05 eV. The directions are compared by their free energies at that smearing. The PAW data and the cutoff, of 627 eV, are the defaults of the DFT code.", "The remaining notes are on the crystal's structure and ground state.", "The magnetic order is undecided, since the lowest states are too close to rank with confidence.", "The gap depends on the order: in r²SCAN+U and on the same k-points, another state, with opposed spins and no net moment, has a gap that is 0.07 eV wider."]}, "run_times": {"this_property": ["r²SCAN single point (12 atoms, 64 k-points, spin-polarised): 12 s on 4 vCPUs (Intel Xeon).", "NumPy and SciPy, dipolar sum over the spin density: 7 s on 4 vCPUs (Intel Xeon).", "r²SCAN single point with force-theorem magnetic anisotropy, continued from the converged state, 2 runs (12 atoms, 64 k-points, spin-polarised): 32 s and 79 s (512-point k-mesh for the non-self-consistent bands) on 4 vCPUs (Intel Xeon).", "Together these used 8.7 vCPU-minutes."]}}